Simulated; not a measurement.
{"series": "Ions by the loss of O from Ga(O)X, in the gas", "what_changes": "the ligand X", "about": "These values are gathered from the members' own records, and the series may have further members that aren't given here. A pair of members is compared in the methods that have both. The methods disagree on it if two put it in opposite orders, each by more than any stated margin, and it's otherwise too close to tell if one is within that margin. Signs are counted likewise. A percentage is null where the mean size is within the margin. Agreement between methods doesn't show that they're right.", "quantities": [{"quantity": "the threshold at 0 K of dissociative attachment, with the electron on what is lost, in eV", "methods_and_checks": ["A threshold is the least energy that an electron has to bring for the parts at rest, with no barrier or resonance calculated, and a negative one means that the step gives out energy. Single points in PySCF, in a triple-zeta basis with diffuse functions (quadruple zeta for CCSD(T)), on ωB97X-D3(BJ) structures, with a shared spin–orbit shift and, unless the value is vertical, zero-point energy. A member may never have been made. Each ion has the lowest form that any start reached. Other isomers weren't searched for, and may lie lower. Thresholds of attachment aren't checked against measurements."], "members": [{"member": "e⁻ + Ga(O)H → GaH + O⁻ (X = H)", "ωB97M-V": 2.69, "PBE0-D3(BJ)": 2.83, "r²SCAN-D4": 3.07, "B2GP-PLYP-D3(BJ)": 3.07, "CCSD(T)": 3.02}, {"member": "e⁻ + Ga(O)Me → GaMe + O⁻ (X = Me)", "ωB97M-V": 2.76, "PBE0-D3(BJ)": 2.89, "r²SCAN-D4": 3.1, "B2GP-PLYP-D3(BJ)": 3.1, "CCSD(T)": 3.06}, {"member": "e⁻ + GaOF → GaF + O⁻ (X = F)", "ωB97M-V": 1.16, "PBE0-D3(BJ)": 1.33, "r²SCAN-D4": 1.51, "B2GP-PLYP-D3(BJ)": 1.52, "CCSD(T)": 1.5}, {"member": "e⁻ + GaOCl → GaCl + O⁻ (X = Cl)", "ωB97M-V": 1.42, "PBE0-D3(BJ)": 1.57, "r²SCAN-D4": 1.76, "B2GP-PLYP-D3(BJ)": 1.77, "CCSD(T)": 1.76}, {"member": "e⁻ + GaOBr → GaBr + O⁻ (X = Br)", "note": "ωB97M-V is 0.36 eV from CCSD(T) for this value, so the main value is unsure.", "ωB97M-V": 1.47, "PBE0-D3(BJ)": 1.61, "r²SCAN-D4": 1.81, "B2GP-PLYP-D3(BJ)": 1.82, "CCSD(T)": 1.82}, {"member": "e⁻ + GaOI → GaI + O⁻ (X = I)", "note": "ωB97M-V is 0.37 eV from CCSD(T) for this value, so the main value is unsure.", "ωB97M-V": 1.58, "PBE0-D3(BJ)": 1.71, "r²SCAN-D4": 1.93, "B2GP-PLYP-D3(BJ)": 1.94, "CCSD(T)": 1.95}, {"member": "e⁻ + GaO(OH) → Ga(OH) + O⁻ (X = OH, hydroxo)", "ωB97M-V": 1.56, "PBE0-D3(BJ)": 1.72, "r²SCAN-D4": 1.89, "B2GP-PLYP-D3(BJ)": 1.9, "CCSD(T)": 1.89}], "agreement": {"margin": 0.05, "all methods": {"on_each_member's_sign": {"agree": 7, "disagree": 0}, "on_each_pair's_order": {"agree": 18, "disagree": 0, "too_close_to_tell": 3}}, "PBE0-D3(BJ) against ωB97M-V": {"on_each_member's_sign": {"agree": 7, "disagree": 0}, "on_each_pair's_order": {"agree": 19, "disagree": 0, "too_close_to_tell": 2}, "mean_difference": 0.146, "mean_absolute_difference_as_percent_of_the_mean_size": 8.1, "mean_absolute_difference_in_changes_between_members_as_percent_of_their_mean_size": 2.6}, "r²SCAN-D4 against ωB97M-V": {"on_each_member's_sign": {"agree": 7, "disagree": 0}, "on_each_pair's_order": {"agree": 18, "disagree": 0, "too_close_to_tell": 3}, "mean_difference": 0.347, "mean_absolute_difference_as_percent_of_the_mean_size": 19.2, "mean_absolute_difference_in_changes_between_members_as_percent_of_their_mean_size": 2.4}, "B2GP-PLYP-D3(BJ) against ωB97M-V": {"on_each_member's_sign": {"agree": 7, "disagree": 0}, "on_each_pair's_order": {"agree": 18, "disagree": 0, "too_close_to_tell": 3}, "mean_difference": 0.354, "mean_absolute_difference_as_percent_of_the_mean_size": 19.6, "mean_absolute_difference_in_changes_between_members_as_percent_of_their_mean_size": 2.3}, "CCSD(T) against ωB97M-V": {"on_each_member's_sign": {"agree": 7, "disagree": 0}, "on_each_pair's_order": {"agree": 18, "disagree": 0, "too_close_to_tell": 3}, "mean_difference": 0.337, "mean_absolute_difference_as_percent_of_the_mean_size": 18.7, "mean_absolute_difference_in_changes_between_members_as_percent_of_their_mean_size": 3.5}}}, {"quantity": "the threshold at 0 K of dissociative ionisation, in eV", "methods_and_checks": ["A threshold is the least energy that an electron has to bring for the parts at rest, with no barrier or resonance calculated, and a negative one means that the step gives out energy. Single points in PySCF, in a triple-zeta basis with diffuse functions (quadruple zeta for CCSD(T)), on ωB97X-D3(BJ) structures, with a shared spin–orbit shift and, unless the value is vertical, zero-point energy. A member may never have been made. Each ion has the lowest form that any start reached. Other isomers weren't searched for, and may lie lower. The check that follows covers only the members that are marked as within it. On 16 measured thresholds of dissociative ionisation (of halomethanes, three hydrides and three carbonyls), ωB97M-V is off by a mean of 0.25 eV (2.1%), which passes the limit of 3% that was set beforehand, as do its trends."], "members": [{"member": "e⁻ + Ga(O)H → GaH⁺ + O + 2 e⁻ (X = H)", "ωB97M-V": 12.61, "PBE0-D3(BJ)": 12.56, "r²SCAN-D4": 12.9, "B2GP-PLYP-D3(BJ)": 12.8, "CCSD(T)": 12.91}, {"member": "e⁻ + Ga(O)Me → GaMe⁺ + O + 2 e⁻ (X = Me)", "ωB97M-V": 12.04, "PBE0-D3(BJ)": 11.98, "r²SCAN-D4": 12.31, "B2GP-PLYP-D3(BJ)": 12.24, "CCSD(T)": 12.33}, {"member": "e⁻ + GaOF → GaF⁺ + O + 2 e⁻ (X = F)", "ωB97M-V": 13.25, "PBE0-D3(BJ)": 13.18, "r²SCAN-D4": 13.48, "B2GP-PLYP-D3(BJ)": 13.41, "CCSD(T)": 13.52}, {"member": "e⁻ + GaOCl → GaCl⁺ + O + 2 e⁻ (X = Cl)", "ωB97M-V": 12.81, "PBE0-D3(BJ)": 12.75, "r²SCAN-D4": 13.08, "B2GP-PLYP-D3(BJ)": 12.98, "CCSD(T)": 13.1}, {"member": "e⁻ + GaOBr → GaBr⁺ + O + 2 e⁻ (X = Br)", "ωB97M-V": 12.54, "PBE0-D3(BJ)": 12.5, "r²SCAN-D4": 12.85, "B2GP-PLYP-D3(BJ)": 12.73, "CCSD(T)": 12.84}, {"member": "e⁻ + GaOI → GaI⁺ + O + 2 e⁻ (X = I)", "ωB97M-V": 12.13, "PBE0-D3(BJ)": 12.11, "r²SCAN-D4": 12.47, "B2GP-PLYP-D3(BJ)": 12.33, "CCSD(T)": 12.43}, {"member": "e⁻ + GaO(OH) → Ga(OH)⁺ + O + 2 e⁻ (X = OH, hydroxo)", "ωB97M-V": 12.66, "PBE0-D3(BJ)": 12.59, "r²SCAN-D4": 12.88, "B2GP-PLYP-D3(BJ)": 12.85, "CCSD(T)": 12.95}], "agreement": {"margin": 0.05, "all methods": {"on_each_member's_sign": {"agree": 7, "disagree": 0}, "on_each_pair's_order": {"agree": 18, "disagree": 0, "too_close_to_tell": 3}}, "PBE0-D3(BJ) against ωB97M-V": {"on_each_member's_sign": {"agree": 7, "disagree": 0}, "on_each_pair's_order": {"agree": 20, "disagree": 0, "too_close_to_tell": 1}, "mean_difference": -0.0529, "mean_absolute_difference_as_percent_of_the_mean_size": 0.4, "mean_absolute_difference_in_changes_between_members_as_percent_of_their_mean_size": 4.3}, "r²SCAN-D4 against ωB97M-V": {"on_each_member's_sign": {"agree": 7, "disagree": 0}, "on_each_pair's_order": {"agree": 18, "disagree": 0, "too_close_to_tell": 3}, "mean_difference": 0.276, "mean_absolute_difference_as_percent_of_the_mean_size": 2.2, "mean_absolute_difference_in_changes_between_members_as_percent_of_their_mean_size": 10.6}, "B2GP-PLYP-D3(BJ) against ωB97M-V": {"on_each_member's_sign": {"agree": 7, "disagree": 0}, "on_each_pair's_order": {"agree": 20, "disagree": 0, "too_close_to_tell": 1}, "mean_difference": 0.186, "mean_absolute_difference_as_percent_of_the_mean_size": 1.5, "mean_absolute_difference_in_changes_between_members_as_percent_of_their_mean_size": 3.5}, "CCSD(T) against ωB97M-V": {"on_each_member's_sign": {"agree": 7, "disagree": 0}, "on_each_pair's_order": {"agree": 20, "disagree": 0, "too_close_to_tell": 1}, "mean_difference": 0.291, "mean_absolute_difference_as_percent_of_the_mean_size": 2.3, "mean_absolute_difference_in_changes_between_members_as_percent_of_their_mean_size": 2.3}}}, {"quantity": "the threshold at 0 K of dissociative attachment, with the electron on what remains, in eV", "methods_and_checks": ["A threshold is the least energy that an electron has to bring for the parts at rest, with no barrier or resonance calculated, and a negative one means that the step gives out energy. Single points in PySCF, in a triple-zeta basis with diffuse functions (quadruple zeta for CCSD(T)), on ωB97X-D3(BJ) structures, with a shared spin–orbit shift and, unless the value is vertical, zero-point energy. A member may never have been made. Each ion has the lowest form that any start reached. Other isomers weren't searched for, and may lie lower. Thresholds of attachment aren't checked against measurements."], "members": [{"member": "e⁻ + Ga(O)H → GaH⁻ + O (X = H)", "ωB97M-V": 4.11, "PBE0-D3(BJ)": 3.99, "r²SCAN-D4": 4.26, "B2GP-PLYP-D3(BJ)": 4.38, "CCSD(T)": 4.3}, {"member": "e⁻ + GaOCl → GaCl⁻ + O (X = Cl)", "ωB97M-V": 2.73, "PBE0-D3(BJ)": 2.66, "r²SCAN-D4": 2.92, "B2GP-PLYP-D3(BJ)": 2.98, "CCSD(T)": 2.97}, {"member": "e⁻ + GaOBr → GaBr⁻ + O (X = Br)", "ωB97M-V": 2.65, "PBE0-D3(BJ)": 2.6, "r²SCAN-D4": 2.87, "B2GP-PLYP-D3(BJ)": 2.92, "CCSD(T)": 2.9}, {"member": "e⁻ + GaOI → GaI⁻ + O (X = I)", "ωB97M-V": 2.57, "PBE0-D3(BJ)": 2.52, "r²SCAN-D4": 2.81, "B2GP-PLYP-D3(BJ)": 2.86, "CCSD(T)": 2.84}], "agreement": {"margin": 0.05, "all methods": {"on_each_member's_sign": {"agree": 4, "disagree": 0}, "on_each_pair's_order": {"agree": 5, "disagree": 0, "too_close_to_tell": 1}}, "PBE0-D3(BJ) against ωB97M-V": {"on_each_member's_sign": {"agree": 4, "disagree": 0}, "on_each_pair's_order": {"agree": 6, "disagree": 0}, "mean_difference": -0.0725, "mean_absolute_difference_as_percent_of_the_mean_size": 2.4, "mean_absolute_difference_in_changes_between_members_as_percent_of_their_mean_size": 4.9}, "r²SCAN-D4 against ωB97M-V": {"on_each_member's_sign": {"agree": 4, "disagree": 0}, "on_each_pair's_order": {"agree": 5, "disagree": 0, "too_close_to_tell": 1}, "mean_difference": 0.2, "mean_absolute_difference_as_percent_of_the_mean_size": 6.6, "mean_absolute_difference_in_changes_between_members_as_percent_of_their_mean_size": 6.4}, "B2GP-PLYP-D3(BJ) against ωB97M-V": {"on_each_member's_sign": {"agree": 4, "disagree": 0}, "on_each_pair's_order": {"agree": 6, "disagree": 0}, "mean_difference": 0.27, "mean_absolute_difference_as_percent_of_the_mean_size": 9.0, "mean_absolute_difference_in_changes_between_members_as_percent_of_their_mean_size": 2.6}, "CCSD(T) against ωB97M-V": {"on_each_member's_sign": {"agree": 4, "disagree": 0}, "on_each_pair's_order": {"agree": 6, "disagree": 0}, "mean_difference": 0.237, "mean_absolute_difference_as_percent_of_the_mean_size": 7.9, "mean_absolute_difference_in_changes_between_members_as_percent_of_their_mean_size": 5.3}}}]}